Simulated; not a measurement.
{"formula": "Nd2CuO4", "space_group": "I4/mmm", "property": "relaxed structure and ground state", "method": {"name": "PBEsol", "program": "our DFT code", "in_general": "The crystal is relaxed with density functional theory in our DFT code, a plane-wave PAW code, using PBEsol, a GGA functional, with spin. DFT starts from a learned potential's guess (PET-MAD or PET-OMat) where that lies near the starting structure, and from the starting structure too where the guess goes far. A few collinear magnetic orders are tried wherever a moment survives, and the relaxation keeps the starting symmetry unless such an order lowers it. All this is at 0 K, for perfectly ordered crystals, without zero-point energy, spin–orbit coupling, a Hubbard U or long-range dispersion forces.", "caveats": ["Holding 4f in the core can leave false steps in formation energy against La and Lu, which keep it in the valence. We haven't measured them in PBEsol. A frozen 4f shell overstates the lanthanides' contraction. In our r²SCAN tests against measured cells, insulators' volumes were typically 2% too large with Pr or Nd and 1 to 2% too small with Dy to Tm, against 0.5% too large with Y, La or Lu.", "Our PAW files hold the 4f electrons of Nd in the core, as those of a trivalent ion, so its 4f moments and levels are left out unless a method treats that shell by name."]}, "notes": ["Nd is calculated as trivalent, with its 4f electrons held in the core, so their moment and levels are left out. Its PAW file is pslibrary's, regenerated by Quantum ESPRESSO 7.5's atomic code with an added f projector that was set by agreement with VASP.", "Holding 4f in the core can leave false steps in formation energy against La and Lu, which keep it in the valence. We haven't measured them in PBEsol. A frozen 4f shell overstates the lanthanides' contraction. In our r²SCAN tests against measured cells, insulators' volumes were typically 2% too large with Pr or Nd and 1 to 2% too small with Dy to Tm, against 0.5% too large with Y, La or Lu."], "values": {"volume_Å3_per_atom": 13.41, "density_g_per_cm3": 7.36, "formation_energy_eV_per_atom": -2.613, "band_gap_eV": 0.0, "magnetic_order_without_4f_moments": "none"}, "structure": {"cell": {"a": 3.922, "c": 12.203}, "sites": [["Nd", "4e", 0, 0, 0.3509], ["Cu", "2a", 0, 0, 0], ["O", "4c", 0, 0.5, 0], ["O", "4d", 0, 0.5, 0.25]], "relaxed_in": "PBEsol", "starting_structure": "a measured one from the Crystallography Open Database", "before_relaxation": {"space_group": "I4/mmm", "cell": {"a": 3.949, "c": 12.187}, "sites": [["Nd", "4e", 0, 0, 0.3511], ["Cu", "2a", 0, 0, 0], ["O", "4c", 0, 0.5, 0], ["O", "4d", 0, 0.5, 0.25]]}}, "measured": ["Measured at 293 K: a = 3.949 Å and c = 12.187 Å (Makarova et al., Acta Crystallographica B, 1996; COD 2101454). The relaxed volume is 1.2% smaller. In the measured cell, the relaxed fractional coordinates put every atom within 0.01 Å of its measured place."], "notes_on_the_results": {"notes": ["Relaxed Nd₂CuO₄: space group I4/mmm, 7 atoms in the primitive cell, 13.41 Å³ per atom, 7.36 g/cm³", "Neighbours: Nd has 8 O (4 at 2.32 and 4 at 2.67 Å) [NdO₈ cube]. Cu has 4 O at 1.96 Å [CuO₄ square]. O1 has 2 Cu at 1.96 Å (180° apart) and 4 Nd at 2.67 Å. O2 has 4 Nd at 2.32 Å. The shortest Nd–Cu distance is 3.32 Å, Nd–Nd 3.64 Å and Cu–Cu 3.92 Å.", "Formation energy: −2.613 eV per atom, from double hcp Nd (space group P6_3/mmc), fcc Cu (space group Fm-3m) and O₂ molecules.", "Magnetism: no moments. Nd's 4f moment is left out, since its 4f electrons are held in the core.", "This is the lowest state found from five collinear starts. On the structure relaxed from parallel spins, rougher runs with fewer k-points give the states these energies in meV per Cu, by the share of Cu–Cu pairs that are opposed: all at 3.92 Å (0.2 μB on Cu), −6.7; no moments, 0. With each relaxed and with the full k-points, none of them keeps its moments.", "Band gap (PBEsol): none, so it is a metal. The density of states at the Fermi level, averaged over about 0.1 eV, is 0.10 per eV per atom."]}, "run_times": {"this_calculation": ["Our DFT code, PBEsol single point, 11 runs: from 2 s (7 atoms, 243 k-points, light settings) to 46 s (14 atoms, 144 k-points, spin-polarised, light settings) on 4 vCPUs (Intel Xeon), summing to 1.8 min.", "Our DFT code, PBEsol single point, 2 runs (14 atoms, 512 k-points, spin-polarised): 21 to 25 s each on 16 vCPUs (Intel Xeon).", "Our DFT code, PBEsol relaxation (7 atoms, 400 k-points, 6 steps): 18 s on 4 vCPUs (Intel Xeon).", "Our DFT code, PBEsol single point with band energies (7 atoms, 512 k-points, bands at 210 k-points): 7 s on 4 vCPUs (Intel Xeon).", "Together these used 21 vCPU-minutes."]}}